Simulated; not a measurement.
{"conductor": "MoSi2 (C11b)", "boundary": "(112)[1-10] symmetric tilt boundary", "disorientation_deg": 60, "guest": "S in place of Si", "series": ["The resistance that guests add to the (112)[1-10] symmetric tilt boundary of MoSi2 (C11b)", "The resistance that S adds to conductors' grain boundaries"], "method": "Landauer transmission at zero bias between two semi-infinite perfect crystals, from plane-wave PAW DFT in our DFT code, in r²SCAN, PBEsol and LAK (the meta-GGA of Lebeda, Aschebrock and Kümmel), all on one structure. The junction's potential comes from a slab of 107 atoms, with about 25 Å or more of each crystal, k-points that span 38 Å or more, a Gaussian smearing of 0.1 eV and no search for lower electronic states. The program then solved that slab again with Fermi–Dirac occupations at 300 K, on k-points that it chose for an error of 1% in the resistance (784 inequivalent ones in r²SCAN, where the table of runs counts the first run's). Each crystal's potential comes from a bulk run of its own. The plane waves fade out smoothly around 450 eV in r²SCAN, 300 eV in PBEsol and 570 eV in LAK. The conductance per area, G, is averaged over the electrons' energies at 300 K, with the atoms at rest, and is summed over 1,717 inequivalent k-points in r²SCAN, which the program refined. With G₁ and G₂ the perfect crystals' ballistic conductances, the specific resistance is 1/G − (1/G₁ + 1/G₂)/2, a formula that takes the arriving electrons' directions to be randomised. 1 fΩ m² is 10⁻¹⁵ Ω m². Those sizes and methods are of the cell with 4.89 guests per nm². The clean boundary has the same cutoffs, in its own repeat.", "structure_found_by": "The clean boundary is flat, ordered and at 0 K. 1,605 trials on interatomic potentials, ranked by the learned potential PET-MAD, proposed its forms, at the crystal's own composition. r²SCAN relaxed the best in a periodic bicrystal, whose boundaries are about 14 Å apart, and this is the lowest that ended soundly, or the simplest that ties with it. It was then set between two perfect crystals at r²SCAN's lattice, which were held at the offset of that bicrystal's grains, and r²SCAN relaxed the 21 Å between them again, in a slab with about 7 Å or more of each. At 1.22 guests per nm², a learned potential proposed the guest's sites, r²SCAN relaxed 6 of them, and the lowest sound one was taken. Each denser cell starts from that site in a smaller repeat, with no new search, so it needn't be the lowest form at its coverage, and whether it would form wasn't calculated. Every cell was relaxed as a bicrystal with guests at one of its two boundaries, whose grains could part and slide, and then between perfect crystals as the clean one was. The guests are an ordered array, and not a random one. The dilute guest had no moment over 0.1 μB, so no cell has spin.", "tests": "On 15 ordered grain boundaries in 11 conductors, 25 Å of each crystal in the slab changed the resistance by at most 0.5%. Relaxing a region about 10 Å thicker around each of those boundaries changed its resistance by at most 2%. As a second code, SIESTA with TBtrans repeated 200 of our smaller ordered boundaries in PBEsol, on the same structures and by the same formula. Of those, 95 had a guest, and 183 were drawn at random. It gave no result on 2 more. Our DFT code's whole resistance differed from SIESTA's by a median 1.3%, and by at most 20%. In seven null tests, in which the guest was the host's own atom in a shaken supercell, the resistance came within 1.5% of the clean boundary's, and our margin for a real change is twice that. Without the refined run, what the guests add in the main method moved by a median 0.2% of the clean boundary's resistance, and by at most 3%, in 51 cells of 19 cases. A null test at copper's coherent twin was then 3.6% off, so without that run the margin is 7% at a boundary that reflects under a tenth. None of those 51 cells was of this crystal.", "lab_check": "We found no usable measurement of what a known amount of an impurity adds to a boundary's resistance. On elemental metals' clean boundaries this method missed its lab check, as in earlier studies, since real polycrystals resisted up to several times as much.", "the_dilute_site": {"about": "In r²SCAN, PBEsol and RPBE, on r²SCAN's structures, scaled to each method's lattice, at a fixed length and at 0 K. A negative energy favours the boundary over the guest's lowest such site in the bulk. This crystal's defects settle slowly with the cell, but for Si sites at this twin the errors of the bulk's cell and of the boundary's mostly cancel. In 20 tests, twice the area moved such an energy by about 0.04 eV on average (3 to 6% of the mean size), and by 0.2 eV at most. The lab check above isn't of these energies.", "sort": "in place of Si", "distance_from_the_boundary's_plane_A": 0.98}, "by_coverage": [{"guests_per_nm2": 1.22, "guests'_spacing_along_their_rows_and_between_those_A": [9.1, 9.1], "doubts": ["Some of these results are doubtful; see the notes after them."], "results": {"r²SCAN": {"specific_resistance_fOhm_m2": 15.5, "conductance_per_fOhm_m2": 0.04319, "perfect_crystal's_ballistic_conductance_per_fOhm_m2": 0.13, "percent_of_channels_reflected": 66.7, "program's_estimate_of_the_k_sum's_error_in_the_conductance_percent": 1.0}, "PBEsol": {"specific_resistance_fOhm_m2": 13.6, "conductance_per_fOhm_m2": 0.04862, "perfect_crystal's_ballistic_conductance_per_fOhm_m2": 0.144, "percent_of_channels_reflected": 66.3, "program's_estimate_of_the_k_sum's_error_in_the_conductance_percent": 1.0}, "LAK": {"specific_resistance_fOhm_m2": 17.9, "conductance_per_fOhm_m2": 0.03773, "perfect_crystal's_ballistic_conductance_per_fOhm_m2": 0.116, "percent_of_channels_reflected": 67.6, "program's_estimate_of_the_k_sum's_error_in_the_conductance_percent": 0.9}}, "clean_boundary's_specific_resistance_fOhm_m2": {"r²SCAN": 14.8, "PBEsol": 13.7, "LAK": 16.4}, "added_resistance_fOhm_m2": {"r²SCAN": 0.6, "PBEsol": -0.1, "LAK": 1.5}, "added_as_percent_of_the_clean": {"r²SCAN": 4, "PBEsol": 0, "LAK": 9}, "agreement": "The change is within our margin of 3% in some of the methods.", "in_r²SCAN": {"guest's_neighbours_within_1.25_times_its_shortest_bonds_A": {"Si": [2.12, 2.48, 2.61], "Mo": [2.46, 2.46, 2.57]}, "widening_over_the_clean_boundary_A": -0.01, "grains'_slide_from_the_start_A": 0.05, "largest_change_in_a_distance_under_3.5_A_from_the_start_A": 0.02, "guest's_Bader_charge_e": -1.28}, "notes_on_the_results": {"doubts": ["The methods differ by more than twofold on what the guest adds, so its size is unsettled.", "In r²SCAN and PBEsol and LAK this cell or the clean one lacks the second, refined self-consistent run, so their difference is less sure.", "That matters more in this crystal. ", "In the transmission's longer slab r²SCAN leaves a force of 0.11 eV/Å on a relaxed atom.", "In r²SCAN, PBEsol and LAK: a crystal has few channels. "]}}, {"guests_per_nm2": 2.44, "guests'_spacing_along_their_rows_and_between_those_A": [6.4, 6.4], "doubts": ["Some of these results are doubtful; see the notes after them."], "results": {"r²SCAN": {"specific_resistance_fOhm_m2": 14.3, "conductance_per_fOhm_m2": 0.04547, "perfect_crystal's_ballistic_conductance_per_fOhm_m2": 0.13, "percent_of_channels_reflected": 65.0, "program's_estimate_of_the_k_sum's_error_in_the_conductance_percent": 1.0}, "PBEsol": {"specific_resistance_fOhm_m2": 12.4, "conductance_per_fOhm_m2": 0.05167, "perfect_crystal's_ballistic_conductance_per_fOhm_m2": 0.144, "percent_of_channels_reflected": 64.2, "program's_estimate_of_the_k_sum's_error_in_the_conductance_percent": 1.0}, "LAK": {"specific_resistance_fOhm_m2": 17.1, "conductance_per_fOhm_m2": 0.03895, "perfect_crystal's_ballistic_conductance_per_fOhm_m2": 0.116, "percent_of_channels_reflected": 66.5, "program's_estimate_of_the_k_sum's_error_in_the_conductance_percent": 1.0}}, "clean_boundary's_specific_resistance_fOhm_m2": {"r²SCAN": 14.8, "PBEsol": 13.7, "LAK": 16.4}, "added_resistance_fOhm_m2": {"r²SCAN": -0.5, "PBEsol": -1.3, "LAK": 0.7}, "added_as_percent_of_the_clean": {"r²SCAN": -4, "PBEsol": -9, "LAK": 4}, "agreement": "The methods disagree on the sign.", "in_r²SCAN": {"guest's_neighbours_within_1.25_times_its_shortest_bonds_A": {"Si": [2.13, 2.47, 2.6], "Mo": [2.43, 2.46, 2.57]}, "widening_over_the_clean_boundary_A": -0.03, "grains'_slide_from_the_start_A": 0.18, "largest_change_in_a_distance_under_3.5_A_from_the_start_A": 0.32, "guest's_Bader_charge_e": -1.28}, "notes_on_the_results": {"doubts": ["The methods differ by more than twofold on what the guest adds, so its size is unsettled.", "In r²SCAN and PBEsol and LAK this cell or the clean one lacks the second, refined self-consistent run, so their difference is less sure.", "That matters more in this crystal. ", "In the transmission's longer slab r²SCAN leaves a force of 0.11 eV/Å on a relaxed atom.", "In r²SCAN, PBEsol and LAK: a crystal has few channels. "]}}, {"guests_per_nm2": 4.89, "guests'_spacing_along_their_rows_and_between_those_A": [4.5, 4.5], "doubts": ["Some of these results are doubtful; see the notes after them."], "results": {"r²SCAN": {"specific_resistance_fOhm_m2": 11.9, "conductance_per_fOhm_m2": 0.05113, "perfect_crystal's_ballistic_conductance_per_fOhm_m2": 0.13, "percent_of_channels_reflected": 60.7, "program's_estimate_of_the_k_sum's_error_in_the_conductance_percent": 0.7}, "PBEsol": {"specific_resistance_fOhm_m2": 10.1, "conductance_per_fOhm_m2": 0.05878, "perfect_crystal's_ballistic_conductance_per_fOhm_m2": 0.144, "percent_of_channels_reflected": 59.3, "program's_estimate_of_the_k_sum's_error_in_the_conductance_percent": 0.6}, "LAK": {"specific_resistance_fOhm_m2": 14.7, "conductance_per_fOhm_m2": 0.04291, "perfect_crystal's_ballistic_conductance_per_fOhm_m2": 0.116, "percent_of_channels_reflected": 63.2, "program's_estimate_of_the_k_sum's_error_in_the_conductance_percent": 0.7}}, "clean_boundary's_specific_resistance_fOhm_m2": {"r²SCAN": 14.8, "PBEsol": 13.6, "LAK": 16.3}, "added_resistance_fOhm_m2": {"r²SCAN": -2.9, "PBEsol": -3.5, "LAK": -1.6}, "added_as_percent_of_the_clean": {"r²SCAN": -20, "PBEsol": -26, "LAK": -10}, "agreement": "All 3 methods with a value have it lower the resistance, by 10% to 26%.", "in_r²SCAN": {"guest's_neighbours_within_1.25_times_its_shortest_bonds_A": {"Si": [2.12, 2.47, 2.56, 2.75], "Mo": [2.42, 2.48, 2.62]}, "widening_over_the_clean_boundary_A": -0.06, "grains'_slide_from_the_start_A": 0.24, "largest_change_in_a_distance_under_3.5_A_from_the_start_A": 0.13, "guest's_Bader_charge_e": -1.29}, "notes_on_the_results": {"doubts": ["The methods differ by more than twofold on what the guest adds, so its size is unsettled.", "In the transmission's longer slab r²SCAN leaves a force of 0.12 eV/Å on a relaxed atom.", "In r²SCAN, PBEsol and LAK: a crystal has few channels. "]}}], "the_boundary": {"about": "In r²SCAN, for the clean boundary in the periodic bicrystal. A bond joins unlike atoms within 3.28 Å. An atom is disturbed if its neighbours lie, as a root mean square, over a tenth of the shortest bond from their places in either grain.", "lattice_constants_A": [3.202, 3.202, 7.818], "energy_J_m2": 1.623, "excess_volume_A3_per_A2": 0.39, "repeat's_area_A2": 20.5, "the_boundary's_plane_is": "a mirror", "disturbed_atoms_per_nm2": 34.2, "net_bonds_missing_per_nm2": 9.8, "shortest_distances_A": {"bicrystal": {"Mo–Mo": 3.16, "Mo–Si": 2.44, "Si–Si": 2.26}, "bulk": {"Mo–Mo": 3.2, "Mo–Si": 2.6, "Si–Si": 2.58}}}, "structure_at_4.89_guests_per_nm2": {"guest's_place_among_the_atoms_between_counted_from_0": 14, "repeat_in_the_plane_A": [[4.528, 0.0, 0.0], [0.0, 4.5174, 0.0]], "lower_crystal": {"fills_the_heights_below_A": 3.791, "vectors_A": [[0.0, 4.5174, 0.0], [-4.528, 0.0, 0.0], [2.264, 1.1347, 1.9591]], "atoms_A": [["Mo", 3.401, 3.96, 6.073], ["Si", 3.401, 1.692, 7.387], ["Si", 3.401, -0.537, 8.677]]}, "atoms_between_A": [["Mo", 1.137, 2.825, 4.122], ["Si", 3.401, 1.709, 4.751], ["Si", 1.137, 0.554, 5.418], ["Mo", 3.401, 3.961, 6.087], ["Si", 1.137, 2.844, 6.714], ["Si", 3.402, 1.692, 7.392], ["Mo", 1.138, 0.579, 8.031], ["Si", 3.401, 3.976, 8.679], ["Si", 1.14, 2.823, 9.366], ["Mo", 3.404, 1.702, 10.034], ["Si", 1.135, 0.555, 10.538], ["Si", 3.427, 3.959, 11.329], ["Mo", 1.137, 2.873, 11.914], ["Si", 3.392, 1.777, 12.724], ["S", 1.287, 0.535, 13.089], ["Mo", 3.199, 3.935, 14.059], ["Si", 0.781, 0.495, 15.143], ["Si", 3.163, 1.737, 15.411], ["Mo", 0.902, 2.796, 16.237], ["Si", 3.154, 3.935, 16.787], ["Si", 0.913, 0.536, 17.592], ["Mo", 3.167, 1.673, 18.134], ["Si", 0.903, 2.79, 18.78], ["Si", 3.169, 3.938, 19.457], ["Mo", 0.904, 0.538, 20.122], ["Si", 3.168, 1.655, 20.747], ["Si", 0.904, 2.806, 21.425], ["Mo", 3.168, 3.924, 22.066], ["Si", 0.903, 0.519, 22.721], ["Si", 3.167, 1.674, 23.388], ["Mo", 0.902, 2.79, 24.027]], "upper_crystal": {"fills_the_heights_above_A": 24.352, "vectors_A": [[0.0, -4.5174, 0.0], [4.528, 0.0, 0.0], [-2.264, -1.1347, 1.9591]], "atoms_A": [["Mo", 3.166, -2.839, 18.152], ["Si", 3.166, -0.571, 19.466], ["Si", 3.166, 1.658, 20.756]]}}, "run_times": ["r²SCAN relaxation between two leads, in our DFT code (53 atoms): 12 s on one H200.", "r²SCAN relaxation of a bicrystal and its third vector, in our DFT code, 2 runs (84 to 168 atoms): 117 to 149 s each on 32 vCPUs (AMD EPYC, Intel Xeon).", "r²SCAN relaxation of a bicrystal and its third vector, in our DFT code, 2 runs (84 to 168 atoms): 9 to 12 s each on one H200.", "r²SCAN relaxation between two leads, in our DFT code, 3 runs (53 to 212 atoms): 42 to 318 s each on 32 vCPUs (AMD EPYC, Intel Xeon).", "r²SCAN transmission in our DFT code, 3 runs (107 to 428 atoms): 210 to 876 s each on one H100.", "PBEsol transmission in our DFT code, 4 runs (107 to 428 atoms): 87 to 482 s each on one H100.", "LAK transmission in our DFT code, 3 runs (107 to 428 atoms): 282 to 2,688 s each on one H100.", "r²SCAN transmission in our DFT code (107 atoms): 742 s on 32 vCPUs (Intel Xeon).", "PBEsol transmission in our DFT code (107 atoms): 229 s on 32 vCPUs (AMD EPYC).", "LAK transmission in our DFT code (107 atoms): 1,507 s on 32 vCPUs (Intel Xeon).", "r²SCAN relaxation of a bicrystal and its third vector, in our DFT code, 2 runs (42 atoms): 14 to 46 s each on 16 vCPUs (AMD EPYC).", "r²SCAN transmission in our DFT code (107 atoms): 157 s on one H200.", "LAK transmission in our DFT code (107 atoms): 167 s on one H200."]}